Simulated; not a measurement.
{"formula": "Sc6MnSb2", "space_group": "P-62m", "property": "magnetic ordering temperature, exchange couplings and magnons", "method": {"name": "r²SCAN linear response, with a classical Monte Carlo", "program": "The DFT code and UppASD 6.0.2"}, "notes": ["The spins are turned slightly, with all the electrons free to relax, and the energy is mapped on E = −Σ J e·e over pairs of unit vectors, so a positive J favours parallel spins.", "The Curie–Weiss temperature is much rougher than an ordering temperature, and can have the wrong sign where couplings compete.", "A coupling's neighbours are the number of such pairs that an atom of its first site has, on average.", "An element's sites are numbered as they come in the structure.", "The values leave out spin–orbit coupling.", "The remaining notes are on the crystal's structure and ground state.", "r²SCAN can give a metal moments that are too large, or that the real one lacks, and can choose the wrong order."], "caution": "Some of these results are doubtful; see the notes after them.", "values": {"curie_temperature_K": 477, "mean_field_temperature_K": 654, "curie_weiss_temperature_K": 654, "model_keeps_the_order": true, "magnon_bandwidth_meV": 170, "mean_spins_by_hirshfeld_partitioning_μB": {"Mn": 3.26}, "chief_couplings": [{"pair": "Mn–Mn", "distance_Å": 4.12, "neighbours": 2, "J_meV": 41.2}, {"pair": "Mn–Mn", "distance_Å": 7.59, "neighbours": 6, "J_meV": 12.7}, {"pair": "Mn–Mn", "distance_Å": 8.64, "neighbours": 12, "J_meV": 1.6}, {"pair": "Mn–Mn", "distance_Å": 11.21, "neighbours": 12, "J_meV": -0.8}]}, "structure": {"cell": {"a": 7.59, "c": 4.122}, "sites": [["Sc", "3f", 0.4004, 0, 0], ["Sc", "3g", 0.7629, 0, 0.5], ["Mn", "1a", 0, 0, 0], ["Sb", "2d", "1/3", "2/3", 0.5]], "relaxed_in": "r²SCAN", "starting_structure": "a calculated one, made by putting other elements into a structure from the Materials Project or the Crystallography Open Database and relaxing it with the learned potential PET-OMat"}, "ground_state": {"method": "r²SCAN", "program": "dft", "energy_above_hull_meV_per_atom": 0, "magnetic_order": "ferrimagnetic"}, "notes_on_the_results": {"notes": ["In this calculation it is a metal. The moments on Sc1 (0.68 μB), Sc2 (0.71 μB) and Sb (0.16 μB) count as induced, and not as spins. Induced moments are by Hirshfeld's partitioning. The spins of Mn are given the atoms' own moments, by Hirshfeld's partitioning, since the DFT code's figure for the moment that turns with each is much smaller, or of the other sign. The magnons depend on that choice, and are rough.", "All of one atom's couplings add up to: Mn +169 meV. The model fades them out between 12 and 24 Å, and each sum is of the faded ones, though the chief couplings are given whole.", "In the model this order is stable against every small turn, so no spiral, canting or other order lies lower.", "The magnons are from linear spin-wave theory without anisotropy, and the stiffness D of ħω = Dq² is 1650 meV Å², the geometric mean of three principal values that run from 850 to 2300. That is an exchange stiffness A of 3.9 pJ/m. The stiffness is for the crystal's own net moment, which is 0.38 times the sum of the model's spins. With the two so far apart, neither stiffness is given as a value. The higher magnons would be broadened by the electrons' spin flips.", "The response is on a k-mesh of 588 points, with a smearing of 0.1 eV.", "A metal's distant couplings converge slowly. In our test on 142 metals of up to 16 atoms, by the force theorem, a k-mesh 1.5 times as fine, with the couplings faded out by 36 Å, changed the mean-field temperature by a median 1%. It changed those stiffnesses and magnon speeds that we would give as values by a median 3%, and one in ten by over 14%, and it reversed the order's stability against small turns in 9 of the metals."]}, "run_times": {"this_property": ["r²SCAN single point (9 atoms, 112 k-points, spin-polarised, light settings): 13 s on 4 vCPUs (AMD EPYC).", "r²SCAN single point with exchange couplings (9 atoms, 588 k-points, spin-polarised): 8.3 min on 16 vCPUs (Intel Xeon).", "UppASD, classical Heisenberg Monte Carlo temperature scan with the model's ground state and spin waves (1 spin and 143 couplings per cell, supercells of some thousands of spins): 2.6 min on 2 vCPUs (AMD EPYC).", "Together these used 2.3 vCPU-hours."]}}